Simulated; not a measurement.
{"formula": "Y3Si4", "space_group": "Cmcm", "property": "surface energy and work function", "of": {"face": "(0 0 1)", "termination": "half a plane of Si, with Y at 1.35 Å beneath it as cut"}, "method": {"name": "r²SCAN on a slab", "program": "dft"}, "notes": ["The cut leaves half of one plane on each side, and a face that ends in a whole plane can have very different values.", "The cut breaks 23.8 Y–Si (2.92 to 3.43 Å), 9.5 Si–Si (2.72 Å) and 9.5 Y–Y (3.65 Å) bonds per nm², for the two new faces together.", "The slab is bare and stoichiometric. A learned potential (PET-OMat) chose its cut and starting positions, from which r²SCAN relaxed it."], "caution": "Some of these results are doubtful; see the notes after them.", "structure": {"cell": {"a": 3.995, "b": 10.528, "c": 13.698}, "sites": [["Y", "4c", 0, 0.024, 0.25], ["Y", "8f", 0, 0.3184, 0.0983], ["Si", "4a", 0, 0, 0], ["Si", "4c", 0, 0.7443, 0.25], ["Si", "8f", 0, 0.3938, 0.6068]], "relaxed_in": "r²SCAN", "starting_structure": "a calculated one, made by putting other elements into a structure from the Materials Project or the Crystallography Open Database and relaxing it with the learned potential PET-OMat", "slab": {"atoms": 28, "thickness_A": 13.7, "surface_cell": {"a": 5.63, "b": 7.98, "gamma": 69.5}}}, "values": {"surface_energy_J_per_m2": null, "work_function_eV": null}, "ground_state": {"method": "r²SCAN", "program": "dft", "energy_above_hull_meV_per_atom": 43, "magnetic_order": "none"}, "notes_on_the_results": {"notes": ["More than 3.5 Å below the face, neighbouring atoms move 0.7 Å against each other as the slab relaxes, so it may no longer be a piece of this crystal. So its figures are unreliable, and none is given as a value."], "on_the_method": {"known_error": "None applies, since it gives no value."}}, "run_times": {"this_property": ["The learned potential PET-OMat, first guess at the structure, which DFT may not use (14 atoms): 7 s on 4 vCPUs (Intel Xeon).", "The learned potential PET-OMat, screening and relaxations of candidate slabs, 3 runs (at most 112 atoms): from 34 s (1 face) to 9.0 min (14 faces) on 16 vCPUs, summing to 10 min.", "r²SCAN relaxation in a fixed cell, 2 runs (cell with vacuum): 17 s (14 atoms, 100 k-points, 5 steps) and 29 s (28 atoms, 35 k-points, 7 steps) on 16 vCPUs (AMD EPYC).", "r²SCAN single point, 4 runs: from 56 s (14 atoms, 196 k-points, cell with vacuum) to 2.3 min (28 atoms, 364 k-points) on 4 vCPUs, summing to 5.9 min.", "r²SCAN single point (28 atoms, 70 k-points, cell with vacuum): 20 s on 16 vCPUs (AMD EPYC).", "r²SCAN relaxation in a fixed cell, 3 runs (cell with vacuum): from 29 s (28 atoms, 30 k-points, 5 steps) to 60 s (84 atoms, 12 k-points, 6 steps) on 16 vCPUs (AMD EPYC), summing to 2.1 min.", "r²SCAN single point, 5 runs: from 23 s (14 atoms, 728 k-points) to 54 s (84 atoms, 24 k-points, cell with vacuum) on 16 vCPUs, summing to 3.1 min.", "Together these used 4.9 vCPU-hours.", "These runs were for 5 cuts of its faces together."]}}